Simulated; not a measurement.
{"material": "Al(111) on SiC(11−20) (4H structure)", "family": "metal films on covalent crystals", "design": {"metal": "Al(111)", "substrate": "4H-SiC(11-20)"}, "interface": "Al(111) on SiC(11−20) (4H structure)", "metal_structure": "fcc", "model": "A clean film on a clean face, at 0 K. It is strained to a common cell with at least six of its atoms to a layer, and never to a smaller one or a multiple of that, even where the two lattices match, so it usually meets the face at many different sites. The work of adhesion is the work to part them, or twice the metal's surface energy if that is less. The contact angle follows from it by the Young–Dupré equation.", "method": "r²SCAN+rVV10 with PAW at 450 eV, in the DFT code. The learned potential PET-MAD searched for the face's reconstruction and the film's placing, and DFT relaxed the lowest that it found, with the ceramic's lower half held and the film's outer layers rigid. There is no dipole correction. Each material's crystal and surface energy, and an insulator's band edges, were calculated once beforehand, and aren't among this design's timed runs.", "check_against_measurements": {"summary": "This method failed its check. The work of adhesion was compared with published wetting, mostly read at second hand. Nearly all is of liquid drops, whose works were divided by 0.78, the median ratio of the liquids' measured tensions to the calculated surface energies. On 27 pairs, changes were 0.65 J/m² off, where 0.45 was allowed and predicting none gives 0.61, and the values were 0.7 J/m² too high on average, perhaps because the measured faces were oxidised. Changes of metal on one crystal were 0.44 off, against 0.70, and changes of crystal 0.92, against 0.36. The angle was not scored, and the height and the barrier are unchecked. Only six of the listed crystals were compared, and no film of Sb, Bi or a compound.", "properties": {}}, "work_of_adhesion_J_per_m2": 2.06, "work_to_part_J_per_m2": 2.55, "work_to_part_before_sides_relax_J_per_m2": 3.21, "work_to_part_by_PET_MAD_J_per_m2": 2.14, "given_back_as_sides_relax_J_per_m2": {"film": 0.12, "ceramic": 0.54}, "contact_angle_degrees": 0, "metal_surface_energy_J_per_m2": 1.03, "ceramic_surface_energy_mean_of_both_faces_J_per_m2": 3.26, "first_layer_above_highest_ceramic_atom_angstrom": 2.16, "first_layer_to_nearest_ceramic_atom": {"Al–Si": {"least_angstrom": 2.54, "mean_angstrom": 2.65, "film_atoms": 8, "film_atoms_near_the_least": 8, "near_means_within_angstrom": 0.35}, "Al–C": {"least_angstrom": 2.02, "mean_angstrom": 2.72, "film_atoms": 8, "film_atoms_near_the_least": 4, "near_means_within_angstrom": 0.35}}, "in_the_top_angstrom_of_a_cell_of_the_bare_face": "4 C and 4 Si", "area_angstrom2": 53.6, "film_principal_strains": [0.0302, -0.0561], "angle_as_laid_between_film_shortest_in_plane_bond_and_face_shortest_repeat_degrees": 0.0, "k_mesh": [5, 3, 1], "electron_barrier_with_HSE06_edges_eV": 1.66, "ceramic_HSE06_gap_on_its_mesh_eV": 3.14, "barrier_range_over_the_middle_atoms_eV": 0.18, "barrier_definition": "The bulk's HSE06 conduction edge, lined up on the electrostatic potential at the slab's middle atoms, less the slab's r²SCAN+rVV10 Fermi level. The range is the span of those atoms' line-ups. That span is between single sites of a thin, relaxed slab, and isn't the mean's error. In 173 test designs the innermost atoms alone moved the mean by at most about 0.25 eV.", "bulk_HSE06_and_r2SCAN_edges_seconds_on_16_CPUs": 20, "crystals": ["SiC is indexed in P63mc, with a = 3.075 Å, c = 10.067 Å, as DFT relaxed it. It started from the Materials Project's entry mp-11714, which PET-MAD relaxed first."], "structure_relaxed_by_PET_MAD": {"cell_angstrom": [[5.326, 0.0, 0.0], [0.0, 10.067, 0.0], [0.0, 0.0, 27.863]], "elements": ["Si", "Si", "Si", "Si", "C", "C", "C", "C", "Si", "Si", "Si", "Si", "C", "C", "C", "C", "Si", "Si", "Si", "Si", "C", "C", "C", "C", "Si", "Si", "Si", "C", "C", "C", "Si", "C", "Si", "Si", "Si", "Si", "C", "C", "C", "C", "Si", "Si", "C", "C", "Si", "Si", "C", "C", "Al", "Al", "Al", "Al", "Al", "Al", "Al", "Al", "Al", "Al", "Al", "Al", "Al", "Al", "Al", "Al", "Al", "Al", "Al", "Al", "Al", "Al", "Al", "Al", "Al", "Al", "Al", "Al", "Al", "Al", "Al", "Al"], "positions_angstrom": [[2.496, 9.962, 5.727], [2.832, 4.929, 5.728], [4.251, 7.463, 5.771], [1.077, 2.43, 5.772], [2.67, 8.221, 5.5], [2.658, 3.188, 5.5], [4.407, 5.729, 5.589], [0.92, 0.696, 5.589], [5.321, 0.018, 7.027], [0.006, 5.052, 7.027], [1.783, 7.565, 6.996], [3.544, 2.532, 6.996], [0.022, 8.208, 7.049], [5.305, 3.175, 7.049], [1.762, 5.681, 7.034], [3.565, 0.648, 7.034], [2.663, -0.0, 8.603], [2.663, 5.033, 8.603], [4.438, 7.549, 8.603], [0.888, 2.516, 8.603], [2.663, 8.18, 8.603], [2.663, 3.146, 8.603], [4.438, 5.656, 8.603], [0.888, 0.623, 8.603], [0.015, -0.002, 10.136], [-0.015, 5.032, 10.137], [1.775, 7.544, 10.136], [0.005, 8.179, 10.143], [-0.004, 3.146, 10.143], [1.759, 5.652, 10.136], [3.551, 2.511, 10.137], [3.566, 0.62, 10.137], [2.703, -0.008, 11.704], [2.624, 5.026, 11.705], [4.443, 7.549, 11.7], [0.884, 2.516, 11.701], [2.685, 8.181, 11.679], [2.64, 3.149, 11.68], [4.379, 5.669, 11.662], [0.947, 0.636, 11.662], [5.372, 10.042, 13.141], [-0.046, 5.006, 13.141], [0.034, 8.197, 13.184], [5.29, 3.162, 13.184], [1.742, 7.509, 13.142], [3.584, 2.473, 13.142], [1.679, 5.665, 13.169], [3.646, 0.629, 13.17], [1.096, 0.443, 15.49], [-0.132, 7.99, 15.182], [1.645, 5.457, 15.185], [0.146, 2.957, 15.181], [3.69, 0.425, 15.188], [2.576, 8.025, 15.51], [4.238, 5.479, 15.489], [2.759, 2.993, 15.512], [2.667, 1.303, 17.716], [1.284, 8.862, 17.741], [2.682, 6.336, 17.717], [1.375, 3.854, 17.711], [-0.017, 1.344, 17.729], [3.976, 8.889, 17.701], [0.043, 6.377, 17.72], [4.068, 3.828, 17.733], [4.008, 2.194, 20.06], [2.677, -0.322, 20.06], [4.008, 7.228, 20.06], [2.677, 4.711, 20.06], [1.345, 2.194, 20.06], [0.014, -0.322, 20.06], [1.345, 7.228, 20.06], [0.014, 4.711, 20.06], [1.345, 0.517, 22.363], [0.014, 8.066, 22.363], [1.345, 5.55, 22.363], [0.014, 3.033, 22.363], [4.008, 0.517, 22.363], [2.677, 8.066, 22.363], [4.008, 5.55, 22.363], [2.677, 3.033, 22.363]]}, "structure_relaxed_by_DFT": {"cell_angstrom": [[5.326, 0.0, 0.0], [0.0, 10.067, 0.0], [0.0, 0.0, 27.863]], "elements": ["Si", "Si", "Si", "Si", "C", "C", "C", "C", "Si", "Si", "Si", "Si", "C", "C", "C", "C", "Si", "Si", "Si", "Si", "C", "C", "C", "C", "Si", "Si", "Si", "C", "C", "C", "Si", "C", "Si", "Si", "Si", "Si", "C", "C", "C", "C", "Si", "Si", "C", "C", "Si", "Si", "C", "C", "Al", "Al", "Al", "Al", "Al", "Al", "Al", "Al", "Al", "Al", "Al", "Al", "Al", "Al", "Al", "Al", "Al", "Al", "Al", "Al", "Al", "Al", "Al", "Al", "Al", "Al", "Al", "Al", "Al", "Al", "Al", "Al"], "positions_angstrom": [[2.496, 9.962, 5.727], [2.832, 4.929, 5.728], [4.251, 7.463, 5.771], [1.077, 2.43, 5.772], [2.67, 8.221, 5.5], [2.658, 3.188, 5.5], [4.407, 5.729, 5.589], [0.92, 0.696, 5.589], [5.321, 0.018, 7.027], [0.006, 5.052, 7.027], [1.783, 7.565, 6.996], [3.544, 2.532, 6.996], [0.022, 8.208, 7.049], [5.305, 3.175, 7.049], [1.762, 5.681, 7.034], [3.565, 0.648, 7.034], [2.663, -0.0, 8.603], [2.663, 5.033, 8.603], [4.438, 7.549, 8.603], [0.888, 2.516, 8.603], [2.663, 8.18, 8.603], [2.663, 3.146, 8.603], [4.438, 5.656, 8.603], [0.888, 0.623, 8.603], [0.018, -0.004, 10.134], [-0.017, 5.03, 10.134], [1.776, 7.546, 10.134], [0.007, 8.178, 10.138], [-0.006, 3.145, 10.138], [1.756, 5.654, 10.134], [3.55, 2.512, 10.134], [3.571, 0.621, 10.133], [2.704, -0.011, 11.697], [2.624, 5.022, 11.697], [4.435, 7.543, 11.688], [0.893, 2.51, 11.688], [2.685, 8.181, 11.667], [2.643, 3.147, 11.667], [4.377, 5.667, 11.65], [0.951, 0.634, 11.649], [5.376, 10.035, 13.127], [-0.046, 5.002, 13.128], [0.031, 8.19, 13.16], [5.299, 3.157, 13.16], [1.75, 7.515, 13.148], [3.579, 2.482, 13.149], [1.684, 5.662, 13.164], [3.646, 0.629, 13.163], [1.15, 0.462, 15.435], [-0.109, 7.998, 15.163], [1.579, 5.471, 15.194], [0.119, 2.962, 15.162], [3.756, 0.439, 15.194], [2.608, 8.02, 15.49], [4.186, 5.496, 15.435], [2.729, 2.986, 15.492], [2.648, 1.306, 17.718], [1.289, 8.888, 17.697], [2.694, 6.34, 17.717], [1.353, 3.876, 17.701], [-0.041, 1.37, 17.66], [3.988, 8.908, 17.703], [0.058, 6.403, 17.658], [4.053, 3.855, 17.698], [4.004, 2.218, 20.008], [2.673, -0.299, 20.008], [4.004, 7.251, 20.008], [2.673, 4.734, 20.008], [1.341, 2.218, 20.008], [0.01, -0.299, 20.008], [1.341, 7.251, 20.008], [0.01, 4.734, 20.008], [1.341, 0.54, 22.311], [0.01, 8.09, 22.311], [1.341, 5.573, 22.311], [0.01, 3.056, 22.311], [4.004, 0.54, 22.311], [2.673, 8.09, 22.311], [4.004, 5.573, 22.311], [2.673, 3.056, 22.311]]}, "work_of_adhesion_is_capped": "The calculated work to part is larger than the metal's own work of cohesion, so the work of adhesion is the latter. The work to part is the interface's, and a margin of under about 0.1 J/m² doesn't settle which would break first.", "run_times": ["search of a film's placings with PET-MAD (80 atoms): 44 s on 16 vCPUs (AMD EPYC).", "r²SCAN+rVV10 relaxation of a slab, 5 runs (32 to 80 atoms): 25 to 199 s each on 16 vCPUs (AMD EPYC, Intel Xeon).", "r²SCAN+rVV10 levels of a slab (80 atoms): 20 s on 16 vCPUs (AMD EPYC)."]}